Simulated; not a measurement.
{"formula": "MoCo2Rh", "space_group": "Ama2", "property": "electric field gradients and quadrupole couplings", "method": {"name": "r²SCAN", "program": "dft", "known_error": "In our tests on 74 crystals, none a known magnet or with a U, 83 quadrupole couplings lay typically 10% from the measured ones, but small ones can be far off, and in four salts with nearly degenerate d orbitals Fe's Mössbauer splittings were mostly 1.6 to 3 times too large."}, "notes": ["The gradients are for atoms at rest. Vzz is the tensor's principal value of largest size. A coupling is the size of eQVzz/h, for the isotope's tabulated quadrupole moment Q (Stone, IAEA, INDC(NDS)-0833, 2021). A site's number counts its element's sites in the structure's order.", "The remaining notes are on the crystal's structure and ground state.", "r²SCAN puts the magnetic metals Cr, Fe and Co too low in energy beside many of their compounds, so one that has been made can seem unstable, most of all where that element is among its competing phases.", "r²SCAN can give a metal moments that are too large, or that the real one lacks, and can choose the wrong order."], "caution": "Some of these results are doubtful; see the notes after them.", "structure": {"cell": {"a": 4.228, "b": 9.115, "c": 5.207}, "sites": [["Mo", "4b", 0.25, 0.1688, 0], ["Co", "4b", 0.25, 0.1629, 0.4871], ["Co", "4b", 0.25, 0.4173, 0.746], ["Rh", "4b", 0.25, 0.4132, 0.2382]], "relaxed_in": "r²SCAN", "starting_structure": "a calculated one from the Open Quantum Materials Database"}, "values": {"sites": {"Mo": {"Vzz_1e21_V_per_m2": -3.09, "asymmetry": 0.98, "isotope": "95Mo", "quadrupole_coupling_size_MHz": 1.64, "highest_NQR_line_MHz": 0.436}, "Co1": {"Vzz_1e21_V_per_m2": 2.51, "asymmetry": 0.99, "isotope": "59Co", "quadrupole_coupling_size_MHz": 25.5, "highest_NQR_line_MHz": 4.89}, "Co2": {"Vzz_1e21_V_per_m2": 2.4, "asymmetry": 0.7, "isotope": "59Co", "quadrupole_coupling_size_MHz": 24.4, "highest_NQR_line_MHz": 4.95}, "Rh": {"Vzz_1e21_V_per_m2": 4.37, "asymmetry": 0.63}}}, "ground_state": {"method": "r²SCAN", "program": "dft", "energy_above_hull_meV_per_atom": 99, "magnetic_order": "antiferromagnetic"}, "notes_on_the_results": {"notes": ["By Löwdin's projections, Co1's d orbitals hold 7.74 electrons, and dxy + dx²−y² − (dxz + dyz)/2 − dz² is +0.05, with z along the axis of Vzz; Co2's d orbitals hold 7.77 electrons, and dxy + dx²−y² − (dxz + dyz)/2 − dz² is +0.05, with z along the axis of Vzz. These counts move charge from anions to cations, so they compare only between sites with like neighbours, and to about 0.03 electron. A positive imbalance makes Vzz more positive, but uneven p orbitals, which aren't counted, often outweigh it.", "At Mo and Rh, a coarser mesh of k-points may change the gradient by up to a quarter, or by 0.04 × 10²¹ V/m² where it is small.", "The gradients are those of the magnetic state, whose order, uneven filling of the orbitals or slight distortion can give a site a gradient or an asymmetry that the structure's symmetry forbids. Where it makes a site's atoms differ, the largest is given. Vzz runs from ±2.07 to 2.51 at Co1, from +1.12 to +2.40 at Co2, from −3.09 to −2.84 at Mo and from +3.82 to +4.37 at Rh. An NQR line leaves out the hyperfine field of that order, which would split it.", "Where the asymmetry is near 1, Vzz's sign and axis say little.", "The remaining notes are on the crystal's structure and ground state.", "In its magnetic order, a distortion strains the crystal by up to 0.4% and shifts atoms by up to 0.01 Å, which is averaged out in the structure that is given."]}, "run_times": {"this_property": ["r²SCAN single point with electric field gradients, 2 runs (16 atoms, spin-polarised): 2.5 min (448 k-points) and 5.2 min (936 k-points) on 16 vCPUs (Intel Xeon).", "r²SCAN single point (16 atoms, 480 k-points, spin-polarised): 3.1 min on 16 vCPUs (Intel Xeon).", "Together these used 2.9 vCPU-hours."]}}